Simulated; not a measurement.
{"formula": "K2NaAlAs2", "space_group": "Ibam", "property": "refractive index and optical absorption", "method": {"name": "r²SCAN+rVV10 by independent particles, moved to HSE06's gap, without excitons, local fields, phonons or spin–orbit coupling", "program": "dft", "known_error": "In our tests on 54 crystals with direct gaps over 1.2 eV, it missed the refractive index measured below the gap by 3% on average, while Abbe numbers were about a quarter too high, and absorption near the edge was often only half the measured."}, "notes": ["The onsets share the error of HSE06's gap. In our tests on 150 semiconductors to which it gave 1 to 4 eV, HSE06 missed the measured gap by 0.3 eV on average, and was up to about 1 eV too narrow in ionic ones.", "The remaining notes are on the crystal's structure and ground state.", "The gap in r²SCAN+rVV10 is typically 20 to 30% too narrow, by our tests."], "structure": {"cell": {"a": 6.689, "b": 14.841, "c": 6.433}, "sites": [["K", "8j", 0.2356, 0.1752, 0], ["Na", "4a", 0, 0, 0.25], ["Al", "4b", 0.5, 0, 0.25], ["As", "8j", 0.2022, 0.4051, 0]], "relaxed_in": "r²SCAN+rVV10", "starting_structure": "a calculated one from the Materials Project"}, "values": {"refractive_index_at_long_wavelengths": 2.51, "electronic_permittivity": 6.29, "refractive_index_at_589_nm": 2.87, "refractive_index_at_589_nm_by_polarisation": {"along a": 2.84, "along b": 2.8, "along c": 2.95}, "birefringence_at_long_wavelengths": 0.106, "birefringence_at_589_nm": 0.152, "abbe_number": null, "onset_of_direct_absorption_at_1_per_μm_eV": 2.22, "onset_above_band_gap_eV": 0.27, "onset_of_direct_absorption_at_10_per_μm_eV": 2.82, "direct_absorption_at_589_nm_per_μm": 0, "efficiency_of_an_ideal_solar_cell_0.5_μm_thick_by_direct_absorption_percent": 15.2}, "ground_state": {"method": "r²SCAN+rVV10", "program": "dft", "energy_above_hull_meV_per_atom": 0, "magnetic_order": "none"}, "notes_on_the_results": {"notes": ["Every transition is moved up by 0.24 eV, which makes the least direct gap 2.17 eV, as in HSE06. The band gap in HSE06 is 1.95 eV, and without phonons nothing is absorbed between the two.", "The transition across r²SCAN+rVV10's least direct gap, at Γ, is allowed: its Kane energy 2|p|²/m is 5.91 eV, as a mean over polarisations (8.7 along a, 0.00 along b and 9.0 along c). That is summed over the 2 transitions within about 0.03 eV of the lowest.", "Some polarisation reaches 1 per μm at 2.19 eV, and at 2.44 eV all of them do, a spread of 0.25 eV. By axis, it is first reached at 2.19 eV along a, 2.44 eV along b and 2.20 eV along c.", "Up to 9 eV, the mean ε₂, smoothed, has a peak of 12 at 4.4 eV.", "The mean index rises by 0.3554 from 656 to 486 nm, for an Abbe number of 5.3, which doesn't count, since the crystal absorbs at or near those wavelengths.", "Sunlight (AM1.5G) offers 15.7 mA/cm² above the band gap of 1.95 eV, of which a film 500 nm thick on a mirror, with no reflection at its front, absorbs 10.1 by direct transitions. With only the radiative loss of a perfect absorber with that gap, a film's efficiency would be 15.2%."]}, "run_times": {"this_property": ["HSE06 single point with band energies (12 atoms, 32 k-points, bands at 6 k-points): 26 s on 16 vCPUs (Intel Xeon).", "r²SCAN+rVV10 single point with independent-particle optics, 2 runs (12 atoms, 72 k-points): 35 s (1 k-point for the optics, 22 empty bands) and 6.2 min (58 empty bands) on 4 vCPUs (AMD EPYC).", "Together these used 34 vCPU-minutes."]}}